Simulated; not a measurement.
{"formula": "YPdCuSn2", "space_group": "I-4m2", "property": "relaxed structure and formation energy", "method": {"name": "r²SCAN", "program": "dft", "known_error": "On alloys and other crystals with few anions or none in our tests, it missed measured formation enthalpies by 0.05 eV per atom and volumes by 1.5% on average. Its competing phases and elements may have used any of our builds. Put on one zero, their energies agreed within 0.13 meV per atom in nine of ten, but about one magnetic run in fifty ended in another state."}, "notes": ["A learned potential took the relaxation's first steps, and DFT finished it. No distortion of lower symmetry was looked for, except any that an order of spins or orbitals brings, so the crystal may be unstable against one.", "The values with spin–orbit coupling rest on a further run, with no atom moved. All the others leave it out.", "The hull is built from a list of measured and predicted phases of these elements, in the same method. Most of those were relaxed by a learned potential and then loosely by DFT, which in a few left the potential's cell as it was.", "In our tests the cohesive energies of 22 transition metals missed by 0.4 eV per atom on average, and a compound carries its elements' errors in proportion.", "The states at the Fermi level are averaged over about 0.1 eV.", "The formation energy is relative to hcp Y (ferromagnetic in r²SCAN, unlike the real metal; the moments lower that metal by about 40 meV per Y atom), fcc Pd (ferromagnetic in r²SCAN, unlike the real metal; the moments lower that metal by about 10 meV per Pd atom), fcc Cu and grey Sn.", "Our list of phases has no other structure of this formula, so none was compared.", "r²SCAN puts grey tin, the reference for Sn, about 0.1 eV per atom too far below white tin, the metal (against the real difference in Mehl et al., arXiv:2010.07168). So a metal's formation energy can be about 0.1 eV too high for each Sn atom, as our fit to measured intermetallics also finds, with a wide scatter. That changes its energy above the hull only where elemental Sn is a competing phase."], "values": {"formation_energy_eV_per_atom": -0.521, "energy_above_hull_meV_per_atom": 90, "cohesive_energy_eV_per_atom": 4.25, "band_gap_eV": 0.0, "states_at_fermi_level_per_eV_per_atom": 0.35, "unenhanced_sommerfeld_coefficient_mJ_per_K2_per_mol_of_atoms": 0.82, "density_g_per_cm3": 7.78, "volume_Å3_per_atom": 21.19, "magnetic_order": "none", "formation_energy_with_spin_orbit_eV_per_atom": -0.52, "band_gap_with_spin_orbit_eV": 0.0, "states_at_fermi_level_with_spin_orbit_per_eV_per_atom": 0.35, "dimensions_of_bonding": 3, "is_polar": false, "nearest_neighbours_Å": {"Cu–Sn": 2.6, "Pd–Sn": 2.6, "Y–Sn": 3.37}, "neighbours": {"Y": "8 Sn at 3.37 Å, 4 Pd at 3.54 Å and 4 Cu at 3.54 Å", "Pd": "4 Sn at 2.60 Å, 4 Cu at 3.08 Å and 4 Y at 3.54 Å", "Cu": "4 Sn at 2.60 Å, 4 Pd at 3.08 Å and 4 Y at 3.54 Å", "Sn": "2 Pd at 2.60 Å, 2 Cu at 2.60 Å, 1 Sn at 2.76 Å and 4 Y at 3.37 Å"}, "lowest_mixture_of_other_formulas": [{"formula": "Y3Cu4Sn4", "space_group": "Immm", "share_of_atoms": 0.55, "formation_energy_eV_per_atom": -0.567, "structure_is_from": "the Materials Project"}, {"formula": "PdSn", "space_group": "Pnma", "share_of_atoms": 0.3, "formation_energy_eV_per_atom": -0.503, "structure_is_from": "the Materials Project"}, {"formula": "YPdSn", "space_group": "Pnma", "share_of_atoms": 0.15, "formation_energy_eV_per_atom": -0.989, "structure_is_from": "the Materials Project"}], "energy_above_that_mixture_meV_per_atom": 90}, "structure": {"cell": {"a": 4.355, "c": 11.174}, "sites": [["Y", "2a", 0, 0, 0], ["Pd", "2c", 0, 0.5, 0.25], ["Cu", "2d", 0, 0.5, 0.75], ["Sn", "4e", 0, 0, 0.3765]], "relaxed_in": "r²SCAN", "before_relaxation": {"source": "a guess, made by putting other elements into a structure that a learned potential had relaxed, and scaling its cell", "space_group": "I-4m2", "cell": {"a": 4.443, "c": 10.668}, "sites": [["Y", "2a", 0, 0, 0], ["Pd", "2c", 0, 0.5, 0.25], ["Cu", "2d", 0, 0.5, 0.75], ["Sn", "4e", 0, 0, 0.3801]]}}, "notes_on_the_results": {"notes": ["No lower state came from starting with parallel or opposed spins."]}, "run_times": {"relaxation_and_ground_state": ["The learned potential PET-MAD, first guess at the structure, which DFT may not use (5 atoms): 12 s on 4 vCPUs (AMD EPYC).", "r²SCAN single point, 8 runs: from 7 s (5 atoms, 288 k-points, light settings) to 52 s (10 atoms, 144 k-points, spin-polarised, light settings) on 4 vCPUs, summing to 2.5 min.", "r²SCAN single point (10 atoms, 144 k-points, spin-polarised, light settings): 13 s on 16 vCPUs (AMD EPYC).", "r²SCAN relaxation (5 atoms, 400 k-points, 5 steps): 15 s on 4 vCPUs (AMD EPYC).", "r²SCAN single point with band energies (5 atoms, 400 k-points, bands at 184 k-points): 19 s on 4 vCPUs (AMD EPYC).", "r²SCAN single point with density of states (5 atoms, 243 k-points, 1,944-point k-mesh for the density of states): 17 s on 4 vCPUs (AMD EPYC).", "r²SCAN+SOC single point with density of states (5 atoms, 243 k-points, 1,944-point k-mesh for the density of states): 12 s on 16 vCPUs (AMD EPYC).", "Together these used 21 vCPU-minutes."]}}